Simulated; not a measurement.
{"material": "amorphous SiO₂/largely crystalline HfO₂ with an oxide layer of 50% Lu and 50% Y", "family": "dipole layers between amorphous silica and largely crystalline hafnia", "design": {"dopant": "Lu", "codopant": "Y", "share": 50}, "added_cations_1e14_per_cm2": {"Lu": 3.63, "Y": 3.63}, "method": "Learned potentials made this structure. NEP89 quenched the two films, and PET-MAD relaxed them, and then, with every mass set to 25 u, melted the middle of the stack at 5000 K, held it at 3200 K for 4.5 ps, cooled it to 1400 K in 9 ps and then to 100 K, and relaxed it. r²SCAN at 500 eV (PAW, Γ point, dipole correction) then relaxed it for up to 12 steps, towards 0.12 eV/Å. Atoms tagged 0 stayed where the potentials put them, and those tagged 2 moved as one body. The undoped stacks' and crystalline oxides' values were calculated beforehand in the DFT code, with the same PAW files. A threshold shift is the vacuum step of a blank, which is the same stack with a layer of HfO₂, less this stack's.", "check_against_measurements": "This method missed its check: for six elements, differences between mean shifts were 0.32 V off, where 0.25 was allowed and predicting no change gives 0.44. That supports a large change's direction, and not its size. The other quantities are unchecked. No measured shift was compared for Lu. Measured with Y alone, in other stacks: −0.14 V for 0.1 nm of its oxide, and −0.22 V for 0.7 nm (Zheng et al., IEEE Transactions on Electron Devices, 2022).", "limits": "There is no silicon channel, gate metal or fixed charge, and the layer was put at the interface by hand. The potentials have no explicit long-range electrostatics. PET-MAD's energies favour large dipoles more than r²SCAN's do, so it probably exaggerates differences between layers. The slab's free faces can set its gap. The melt's height is fixed by an assumed volume for each oxide, which the added thickness mostly repeats.", "note": "This is one small glass. Its step scatters from glass to glass by 0.6 to 1.2 V, depending on the layer, so only the mean of many is a prediction. A state's shares are as the DFT code divides it among the atoms, and another division would give other shares.", "zero_of_the_shifts": "The blank only adds HfO₂ to HfO₂, which should shift nothing, yet its vacuum step lies 0.26 ± 0.05 V from that of the stack with no layer, for an unknown cause. So the zero of these shifts is unsure by about that much, and those from the blank were mostly more negative than the measured ones.", "threshold_shift_of_all_cells_V": {"mean": -0.373, "standard_error": 0.077, "cells": 128, "mean_from_the_stack_with_no_layer": -0.108}, "r2SCAN": {"vacuum_step_hafnia_less_silica_eV": -1.109, "slab_gap_eV": 4.202, "highest_filled_state_shares": {"O": 0.9, "Si": 0.01, "Hf": 0.03, "Y": 0.01, "Lu": 0.05}, "lowest_empty_state_shares": {"O": 0.41, "Si": 0.0, "Hf": 0.59, "Y": 0.0, "Lu": 0.0}, "threshold_shift_V": 0.141, "largest_force_left_eV_per_angstrom": 0.337, "dopants": {"Lu": {"effective_coordination_number": 4.97, "oxygen_bond_angstrom": 2.206, "share_of_its_oxygens_on_Si": 0.43, "share_of_its_oxygens_on_Hf": 0.57}, "Y": {"effective_coordination_number": 4.94, "oxygen_bond_angstrom": 2.252, "share_of_its_oxygens_on_Si": 0.33, "share_of_its_oxygens_on_Hf": 0.61}}, "Si_O_Si_bridges": 42, "oxygens_on_one_Si": 12, "O_O_bonds": 0}, "structure_from_the_learned_potentials": {"cell_angstrom": [10.5, 10.5, 29.0], "elements": "O O O Si O O Si O O Si Si Si O O Si Si O Si O Si O Si Si Si O O Si O Si O O O Si Si O O Si O O Si O O Si O O O O O O O O O O Si O Si Si O O Si O O O O O O O O Si O O O O Hf Hf O O O O O O O O Hf Hf O O Hf O O O Hf O O O O Hf Hf O O O O Hf O Hf O O O Hf O Hf Hf O O O O O Hf Hf Hf O O O Hf Hf O O Hf O Hf O O O Hf O Hf O O O O Hf O Hf O O O Y O O O Lu O O Y O O Y Lu Lu O O O Lu Y", "tags": "01101111001111000100001000001101110101111011110100001100111001111000101021211221222121121211111111222211122221221211122112212211122222112112221111111111111111111111", "positions_angstrom": [[9.99, 1.163, 5.249], [6.813, 1.07, 10.694], [3.954, 7.956, 15.396], [6.334, 0.602, 7.039], [10.351, 8.431, 9.181], [9.486, 4.788, 11.808], [8.902, 3.373, 11.135], [0.143, 9.554, 11.538], [8.33, 4.993, 7.742], [7.31, 4.896, 9.006], [10.497, 1.7, 9.166], [4.489, 8.486, 9.845], [8.216, 9.2, 10.504], [10.256, 2.756, 10.413], [10.016, 8.405, 7.63], [2.273, 7.023, 6.859], [2.165, 5.665, 5.961], [8.033, 7.874, 16.313], [5.89, 4.426, 8.325], [10.462, 2.546, 6.038], [2.137, 4.033, 8.031], [7.879, 7.685, 5.816], [3.555, 4.814, 12.016], [8.198, 4.75, 6.125], [9.816, 9.944, 7.129], [5.176, 10.099, 6.487], [4.969, 8.501, 6.709], [7.59, 0.715, 6.021], [5.311, 0.546, 11.09], [7.056, 6.146, 9.991], [8.616, 7.689, 7.254], [5.323, 4.727, 11.555], [0.255, 5.753, 11.327], [9.73, 8.592, 10.651], [2.608, 6.528, 8.384], [7.896, 3.696, 9.906], [9.007, 10.452, 5.804], [3.812, 5.83, 13.274], [3.133, 4.847, 10.418], [7.795, 0.118, 9.789], [2.073, 0.667, 11.868], [3.49, 7.952, 6.265], [6.003, 6.212, 11.253], [9.916, 7.147, 11.325], [9.209, 0.771, 9.433], [3.539, 3.309, 12.637], [8.546, 9.016, 5.052], [8.011, 2.876, 12.364], [6.987, 0.029, 8.404], [0.841, 7.789, 6.908], [8.214, 6.169, 5.282], [1.482, 3.083, 5.678], [4.744, 7.127, 10.714], [0.76, 10.485, 12.7], [6.249, 7.796, 5.971], [5.566, 3.624, 6.926], [2.166, 5.182, 9.191], [6.769, 6.579, 12.644], [1.418, 0.908, 9.363], [2.477, 4.132, 6.446], [10.492, 2.224, 7.621], [5.076, 0.991, 12.614], [4.032, 1.108, 10.208], [3.005, 9.25, 9.974], [1.497, 5.395, 12.3], [5.664, 2.043, 7.239], [4.088, 3.887, 6.298], [4.992, 8.235, 8.298], [2.592, 0.335, 10.322], [6.736, 4.058, 5.878], [0.674, 5.446, 9.791], [9.41, 3.754, 5.695], [3.523, 0.387, 21.934], [8.357, 3.981, 19.655], [2.111, 5.644, 22.419], [6.821, 8.904, 16.08], [10.438, 7.99, 18.862], [8.732, 2.146, 23.898], [8.733, 9.141, 23.9], [7.335, 5.789, 20.183], [0.996, 0.395, 22.134], [6.247, 3.896, 22.134], [0.674, 9.145, 23.946], [8.492, 5.548, 13.76], [10.027, 0.394, 23.526], [0.509, 1.074, 16.93], [6.699, 4.418, 14.341], [2.112, 9.144, 22.419], [7.563, 1.925, 16.036], [8.732, 5.646, 23.901], [7.114, 4.112, 18.024], [4.471, 0.392, 19.602], [7.672, 2.187, 20.345], [7.871, 9.016, 20.361], [2.003, 3.775, 18.263], [10.157, 0.959, 13.298], [8.842, 7.276, 19.776], [10.474, 9.672, 17.688], [8.775, 7.389, 21.941], [3.482, 9.142, 23.892], [8.775, 0.39, 21.943], [0.673, 2.145, 23.947], [8.373, 0.365, 19.78], [3.299, 9.195, 19.945], [3.607, 8.625, 17.155], [6.248, 0.397, 22.133], [3.522, 3.891, 21.936], [0.994, 3.894, 22.131], [4.775, 7.394, 23.52], [5.137, 7.732, 18.445], [7.363, 9.145, 22.426], [2.11, 2.145, 22.418], [2.682, 7.136, 18.186], [5.921, 2.144, 23.947], [4.333, 10.49, 17.589], [6.353, 0.215, 19.183], [1.688, 9.118, 16.77], [4.774, 0.393, 23.519], [10.027, 3.894, 23.525], [0.851, 2.074, 18.636], [10.453, 0.341, 19.428], [0.997, 7.394, 22.133], [6.248, 7.396, 22.135], [6.309, 3.497, 16.042], [4.775, 3.894, 23.52], [5.922, 5.644, 23.948], [8.521, 10.316, 17.826], [3.344, 3.794, 19.791], [2.277, 5.671, 20.31], [7.362, 2.145, 22.425], [3.48, 2.142, 23.889], [3.482, 5.646, 23.89], [0.675, 5.643, 23.945], [10.027, 7.393, 23.525], [9.785, 5.475, 19.571], [3.702, 7.182, 19.855], [3.524, 7.39, 21.934], [5.379, 5.386, 16.49], [4.936, 2.472, 15.056], [8.772, 3.893, 21.943], [7.362, 5.645, 22.427], [5.922, 9.146, 23.947], [6.144, 5.951, 18.251], [1.473, 2.721, 14.733], [9.513, 4.103, 14.702], [9.56, 8.476, 16.145], [9.862, 1.989, 15.139], [2.097, 2.15, 20.302], [10.148, 6.566, 13.904], [4.559, 2.342, 19.295], [5.314, 6.536, 14.594], [4.725, 5.341, 19.528], [1.289, 6.006, 16.038], [3.125, 1.634, 13.936], [7.892, 7.171, 17.848], [1.576, 9.777, 13.895], [1.019, 5.817, 18.199], [5.927, 3.007, 12.866], [6.58, 0.227, 17.019], [7.698, 6.674, 15.262], [9.69, 2.988, 18.606], [5.444, 9.487, 10.696], [1.065, 4.764, 14.387], [1.019, 7.935, 14.994]]}, "structure_after_r2SCAN": {"cell_angstrom": [10.5, 10.5, 29.0], "elements": "O O O Si O O Si O O Si Si Si O O Si Si O Si O Si O Si Si Si O O Si O Si O O O Si Si O O Si O O Si O O Si O O O O O O O O O O Si O Si Si O O Si O O O O O O O O Si O O O O Hf Hf O O O O O O O O Hf Hf O O Hf O O O Hf O O O O Hf Hf O O O O Hf O Hf O O O Hf O Hf Hf O O O O O Hf Hf Hf O O O Hf Hf O O Hf O Hf O O O Hf O Hf O O O O Hf O Hf O O O Y O O O Lu O O Y O O Y Lu Lu O O O Lu Y", "tags": "01101111001111000100001000001101110101111011110100001100111001111000101021211221222121121211111111222211122221221211122112212211122222112112221111111111111111111111", "positions_angstrom": [[9.99, 1.163, 5.249], [6.725, 1.122, 10.683], [3.85, 8.06, 14.982], [6.334, 0.602, 7.039], [10.341, 8.542, 9.178], [9.497, 4.808, 11.745], [9.002, 3.371, 11.097], [0.244, 9.307, 11.635], [8.33, 4.993, 7.742], [7.31, 4.896, 9.006], [10.529, 1.716, 9.142], [4.448, 8.454, 9.811], [8.212, 9.358, 10.561], [10.37, 2.806, 10.361], [10.016, 8.405, 7.63], [2.273, 7.023, 6.859], [2.165, 5.665, 5.961], [7.989, 8.147, 15.95], [5.89, 4.426, 8.325], [10.462, 2.546, 6.038], [2.137, 4.033, 8.031], [7.879, 7.685, 5.816], [3.887, 4.587, 11.825], [8.198, 4.75, 6.125], [9.816, 9.944, 7.129], [5.176, 10.099, 6.487], [4.969, 8.501, 6.709], [7.59, 0.715, 6.021], [5.267, 0.458, 11.063], [7.072, 6.232, 9.869], [8.616, 7.689, 7.254], [5.507, 4.692, 11.351], [0.11, 5.92, 11.174], [9.667, 8.643, 10.635], [2.608, 6.528, 8.384], [7.921, 3.722, 9.933], [9.007, 10.452, 5.804], [3.784, 5.567, 13.113], [3.05, 4.733, 10.429], [7.775, 0.22, 9.791], [2.022, 0.74, 11.657], [3.49, 7.952, 6.265], [6.014, 6.259, 11.108], [9.523, 7.121, 11.084], [9.185, 0.881, 9.449], [3.903, 3.076, 12.38], [8.546, 9.016, 5.052], [8.224, 2.726, 12.331], [6.987, 0.029, 8.404], [0.841, 7.789, 6.908], [8.214, 6.169, 5.282], [1.482, 3.083, 5.678], [4.666, 7.06, 10.629], [0.804, 10.542, 12.558], [6.249, 7.796, 5.971], [5.566, 3.624, 6.926], [2.128, 5.184, 9.187], [6.676, 6.706, 12.504], [1.419, 0.854, 9.209], [2.477, 4.132, 6.446], [10.492, 2.224, 7.621], [5.067, 0.779, 12.617], [4.056, 1.044, 10.113], [2.98, 9.223, 9.902], [1.327, 5.968, 12.176], [5.664, 2.043, 7.239], [4.088, 3.887, 6.298], [4.992, 8.235, 8.298], [2.594, 0.319, 10.181], [6.736, 4.058, 5.878], [0.611, 5.489, 9.689], [9.41, 3.754, 5.695], [3.706, 0.565, 21.456], [8.58, 4.226, 19.191], [2.294, 5.821, 21.94], [6.799, 9.185, 15.655], [10.483, 8.371, 18.483], [8.915, 2.323, 23.42], [8.917, 9.319, 23.421], [7.483, 5.968, 19.732], [1.179, 0.572, 21.655], [6.43, 4.073, 21.656], [0.857, 9.322, 23.467], [8.438, 5.739, 13.607], [10.211, 0.571, 23.047], [0.587, 1.319, 16.461], [6.637, 4.46, 14.1], [2.295, 9.321, 21.941], [7.64, 2.16, 15.664], [8.916, 5.823, 23.422], [7.322, 4.393, 17.582], [4.361, 0.717, 19.119], [7.856, 2.43, 19.834], [7.896, 9.209, 19.906], [2.245, 3.926, 17.795], [10.084, 0.92, 13.034], [8.961, 7.536, 19.343], [10.446, 9.933, 17.222], [8.958, 7.566, 21.463], [3.665, 9.319, 23.414], [8.959, 0.567, 21.464], [0.856, 2.322, 23.468], [8.323, 0.551, 19.288], [3.333, 9.403, 19.512], [3.564, 8.799, 16.732], [6.431, 0.574, 21.655], [3.705, 4.069, 21.457], [1.177, 4.071, 21.652], [4.958, 7.571, 23.042], [5.149, 7.917, 17.944], [7.546, 9.322, 21.948], [2.293, 2.322, 21.94], [2.653, 7.334, 17.782], [6.104, 2.322, 23.469], [4.219, 10.704, 17.141], [6.272, 0.438, 18.765], [1.663, 9.308, 16.386], [4.958, 0.57, 23.041], [10.211, 4.071, 23.046], [0.998, 2.268, 18.142], [10.423, 0.696, 18.938], [1.18, 7.571, 21.654], [6.432, 7.573, 21.657], [6.289, 3.64, 15.858], [4.958, 4.071, 23.041], [6.105, 5.821, 23.469], [8.475, 10.612, 17.348], [3.585, 3.977, 19.285], [2.418, 5.803, 19.843], [7.545, 2.323, 21.947], [3.663, 2.32, 23.411], [3.665, 5.823, 23.412], [0.858, 5.82, 23.467], [10.21, 7.571, 23.046], [9.944, 5.785, 19.226], [3.76, 7.382, 19.381], [3.707, 7.567, 21.456], [5.307, 5.473, 16.241], [5.043, 2.314, 14.995], [8.956, 4.07, 21.464], [7.546, 5.822, 21.949], [6.105, 9.324, 23.468], [6.263, 6.184, 17.874], [1.486, 2.883, 14.221], [9.538, 4.341, 14.508], [9.52, 8.714, 15.741], [9.801, 2.197, 14.724], [2.479, 2.168, 19.737], [9.943, 6.869, 13.746], [4.814, 2.655, 18.544], [5.222, 6.576, 14.346], [4.886, 5.586, 19.176], [1.348, 6.184, 15.657], [3.143, 1.587, 13.861], [7.916, 7.501, 17.502], [1.747, 10.067, 13.786], [1.12, 5.844, 17.799], [6.112, 2.759, 12.801], [6.466, 0.51, 16.552], [7.533, 6.829, 15.084], [10.046, 3.506, 18.067], [5.443, 9.41, 10.664], [1.08, 4.941, 14.033], [1.034, 8.089, 14.618]]}, "run_times": ["melt and quench of 2 cells with the learned potential PET-MAD, 64 runs (164 atoms): 2,047 to 5,212 s each on 4 vCPUs (AMD EPYC, Intel Xeon).", "r²SCAN relaxation, 128 runs (164 atoms): 135 to 1,045 s each on 16 vCPUs (AMD EPYC, Intel Xeon).", "HSE06 single point, 4 runs (164 atoms): 810 to 1,024 s each on 16 vCPUs (Intel Xeon)."]}